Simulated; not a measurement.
{"formula": "Al2SbAs", "space_group": "P-4m2", "property": "surface energy and band edges", "of": {"face": "(1 1 2)", "termination": "Al, with AlSbAs at 0.11 Å beneath it as cut"}, "method": {"name": "r²SCAN+rVV10 on a slab, with HSE06 for the band edges that are marked so", "program": "dft", "known_error": "In our tests on ten faces, ionisation energies were on average 0.4 eV off in HSE06 and 0.8 in r²SCAN, and up to 1.1 and 1.7 too low (MgO), and seven faces' affinities 0.3 and 0.4 eV off on average, and up to 0.9 and 1.2; the surface energy is untested."}, "notes": ["The band edges are the crystal's own, and leave out the face's states in the gap.", "The cut breaks 4.0 Al–As (2.50 Å) and 4.0 Al–Sb (2.63 Å) bonds per nm², for the two new faces together.", "The slab is bare and stoichiometric. A learned potential (PET-OMat) chose its cut and starting positions, from which r²SCAN+rVV10 relaxed it, with its middle held. A reconstruction may have been missed.", "The remaining notes are on the crystal's structure and ground state.", "Without spin–orbit coupling, a narrow gap in r²SCAN+rVV10 of a compound of Sb, Te, Hg or Tl can be too wide as well as too narrow.", "With spin–orbit coupling a gap in r²SCAN+rVV10 is usually too narrow, so it needn't be nearer the real one than the gap without."], "structure": {"cell": {"a": 4.177, "c": 5.92}, "sites": [["Al", "2g", 0, 0.5, 0.2692], ["Sb", "1a", 0, 0, 0], ["As", "1c", 0.5, 0.5, 0.5]], "relaxed_in": "r²SCAN+rVV10", "starting_structure": "an ordered model of a disordered alloy, made by putting other elements into a structure from the Materials Project or the Crystallography Open Database and relaxing it with the learned potential PET-OMat", "slab": {"atoms": 40, "thickness_A": 20.9, "surface_cell": {"a": 5.91, "b": 8.36, "gamma": 90.0}}}, "values": {"surface_energy_J_per_m2": 0.81, "ionisation_energy_eV": 5.16, "electron_affinity_eV": 4.13, "ionisation_energy_hse06_eV": 5.32, "electron_affinity_hse06_eV": 3.99, "gap_at_face_eV": 0.87, "empty_surface_states_below_conduction_bottom_eV": 0.16, "tensile_surface_stress_averaged_over_directions_N_per_m": 0.7, "outer_atoms_move_out_from_slab_middle_A": {"Al": -0.55}}, "ground_state": {"method": "r²SCAN+rVV10", "program": "dft", "energy_above_hull_meV_per_atom": 37, "magnetic_order": "none"}, "notes_on_the_results": {"notes": ["The values leave out spin–orbit coupling, which takes the crystal's gap from 1.03 to 0.86 eV, and can move both band edges."]}, "run_times": {"this_property": ["The learned potential PET-OMat, first guess at the structure, which DFT may not use (4 atoms): 8 s on 4 vCPUs (Intel Xeon).", "The learned potential PET-OMat, screening and relaxations of candidate slabs, 3 runs (at most 128 atoms): from 27 s (1 face) to 2.4 min (12 faces) on 16 vCPUs (Intel Xeon), summing to 3.4 min.", "r²SCAN+rVV10 relaxation in a fixed cell, 6 runs (cell with vacuum): from 11 s (16 atoms, 12 k-points, 4 steps) to 29 s (40 atoms, 12 k-points, 4 steps) on 16 vCPUs, summing to 2.0 min.", "r²SCAN+rVV10 single point, 13 runs: from 8 s (8 atoms, 1,100 k-points) to 56 s (32 atoms, 100 k-points, cell with vacuum) on 16 vCPUs (AMD EPYC), summing to 3.9 min.", "r²SCAN+rVV10 single point, 9 runs: from 5 s (4 atoms, 120 k-points) to 29 s (28 atoms, 6 k-points, cell with vacuum) on 4 vCPUs (AMD EPYC), summing to 1.8 min.", "r²SCAN+rVV10 single point with band energies, 3 runs (cell with vacuum): from 32 s (32 atoms, 25 k-points, bands at 24 k-points) to 52 s (40 atoms, 20 k-points, bands at 22 k-points) on 16 vCPUs (AMD EPYC), summing to 1.9 min.", "r²SCAN+rVV10 single point with band energies, 2 runs (4 atoms, bands at 1 k-point): 5 s (64 k-points) and 6 s (245 k-points) on 4 vCPUs (AMD EPYC).", "HSE06 single point with band energies (4 atoms, 245 k-points, bands at 4 k-points): 14 s on 16 vCPUs (AMD EPYC).", "HSE06 single point, 3 runs (cell with vacuum): from 3.8 min (16 atoms, 12 k-points) to 9.3 min (28 atoms, 6 k-points) on 16 vCPUs (AMD EPYC), summing to 17 min.", "Together these used 7.8 vCPU-hours.", "These runs were for 4 cuts of its faces together."]}}